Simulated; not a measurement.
{"formula": "Fe5Al8", "space_group": "I-43m", "property": "phonon spectrum", "method": {"name": "harmonic phonons by finite displacements in r²SCAN", "program": "The DFT code for the forces and phonopy 4.13 for the interpolation, with our own scripts for the force constants and sums", "known_error": "In our tests on crystals that r²SCAN makes magnetic metals, the highest optical frequency at Γ, without any longitudinal shift, was typically 4% from the measured one and at worst 19% (12 crystals), but it gave a stable ferromagnet (hcp Co) a large imaginary mode in two programs."}, "notes": ["The force constants are from frozen waves at 3 distinct wavevectors, on a superlattice that is at least 15 Å across.", "The electrons are smeared by 0.15 eV, which weakens any anomaly that comes from the Fermi surface.", "The sums over the modes are given whether or not the crystal survives to each temperature, and leave out anharmonicity, thermal expansion, the electrons' part and the spins' part.", "The k-points can move a metal's low modes far: in our tests a denser mesh raised one by half in one metal, and made a large imaginary one real in another.", "An instability that the Fermi surface causes between the calculated wavevectors could be missed, as could a weak one to a uniform strain.", "The Debye temperature is that of a Debye spectrum with the same mean frequency, and can lie far from the usual one, which rests on the sound waves.", "The dispersion's lines are in the reciprocal axes of the conventional cell, and run from Γ up to the wave that doubles the primitive cell. A point with * is interpolated, which is least sure for the lowest branches, and can make a real mode imaginary.", "The remaining notes are on the crystal's structure and ground state.", "r²SCAN puts the magnetic metals Cr, Fe and Co too low in energy beside many of their compounds, so one that has been made can seem unstable, most of all where that element is among its competing phases.", "r²SCAN can give a metal moments that are too large, or that the real one lacks, and can choose the wrong order."], "structure": {"cell": {"a": 8.81}, "sites": [["Fe", "8c", 0.1688, 0.1688, 0.1688], ["Fe", "12e", 0.3593, 0, 0], ["Al", "8c", 0.3944, 0.3944, 0.3944], ["Al", "24g", 0.1893, 0.1893, 0.4621]], "relaxed_in": "r²SCAN", "starting_structure": "a calculated one from the Materials Project"}, "values": {"has_imaginary_modes": false, "highest_frequency_cm-1": 433, "optical_frequencies_at_gamma_cm-1": [33, 66, 66, 66, 146, 146, 146, 156, 156, 156, 159, 164, 164, 164, 168, 168, 168, 175, 175, 175, 176, 176, 192, 192, 193, 193, 193, 205, 205, 205, 206, 206, 206, 224, 239, 239, 239, 255, 255, 259, 259, 259, 265, 265, 265, 268, 288, 335, 335, 335, 337, 337, 337, 348, 348, 364, 364, 364, 370, 370, 370, 378, 378, 378, 380, 380, 389, 389, 389, 403, 403, 403, 403, 403, 428], "frequencies_at_zone_boundary_cm-1": {"N": [55, 63, 77, 81, 90, 117, 125, 133, 138, 142, 144, 145, 148, 151, 157, 158, 162, 166, 166, 167, 167, 170, 174, 183, 186, 187, 190, 192, 193, 197, 197, 207, 211, 212, 218, 224, 236, 239, 243, 245, 247, 249, 252, 255, 259, 259, 265, 278, 281, 284, 288, 293, 309, 312, 332, 339, 342, 347, 356, 356, 359, 366, 370, 373, 376, 377, 380, 389, 394, 397, 398, 400, 401, 407, 415, 417, 420, 431], "H": [74, 74, 74, 112, 112, 119, 119, 119, 144, 144, 144, 151, 151, 151, 162, 162, 162, 175, 175, 175, 176, 176, 176, 183, 183, 185, 185, 185, 191, 191, 191, 199, 213, 221, 221, 221, 228, 228, 245, 245, 245, 255, 255, 255, 267, 267, 267, 275, 275, 276, 292, 292, 292, 304, 304, 317, 317, 317, 356, 356, 356, 361, 361, 361, 394, 394, 394, 394, 394, 404, 404, 404, 405, 418, 423, 423, 423, 433]}, "dispersion_cm-1": {"(ζ, 0, 0)": {"ζ = 0": [0, 0, 0, 33, 66, 66, 66, 146, 146, 146, 156, 156, 156, 159, 164, 164, 164, 168, 168, 168, 175, 175, 175, 175, 175, 192, 192, 193, 193, 193, 205, 205, 205, 206, 206, 206, 224, 239, 239, 239, 255, 255, 259, 259, 259, 265, 265, 265, 268, 288, 335, 335, 335, 337, 337, 337, 348, 348, 364, 364, 364, 370, 370, 370, 378, 378, 378, 380, 380, 389, 389, 389, 403, 403, 403, 403, 403, 428], "ζ = 1/2*": [57, 57, 64, 68, 106, 106, 122, 135, 135, 140, 142, 149, 153, 153, 162, 162, 166, 166, 166, 170, 171, 172, 173, 173, 183, 191, 192, 192, 192, 195, 201, 201, 209, 214, 214, 214, 224, 231, 237, 240, 240, 254, 260, 260, 262, 269, 269, 270, 284, 286, 291, 314, 314, 328, 328, 329, 329, 349, 351, 351, 351, 358, 363, 363, 383, 387, 394, 394, 396, 397, 398, 398, 403, 412, 412, 412, 415, 431], "ζ = 1": [74, 74, 74, 112, 112, 119, 119, 119, 144, 144, 144, 151, 151, 151, 162, 162, 162, 175, 175, 175, 176, 176, 176, 183, 183, 185, 185, 185, 191, 191, 191, 199, 213, 221, 221, 221, 228, 228, 245, 245, 245, 255, 255, 255, 267, 267, 267, 275, 275, 276, 292, 292, 292, 304, 304, 317, 317, 317, 356, 356, 356, 361, 361, 361, 394, 394, 394, 394, 394, 404, 404, 404, 405, 418, 423, 423, 423, 433]}, "(ζ, ζ, 0)": {"ζ = 0": [0, 0, 0, 33, 66, 66, 66, 146, 146, 146, 156, 156, 156, 159, 164, 164, 164, 168, 168, 168, 175, 175, 175, 175, 175, 192, 192, 193, 193, 193, 205, 205, 205, 206, 206, 206, 224, 239, 239, 239, 255, 255, 259, 259, 259, 265, 265, 265, 268, 288, 335, 335, 335, 337, 337, 337, 348, 348, 364, 364, 364, 370, 370, 370, 378, 378, 378, 380, 380, 389, 389, 389, 403, 403, 403, 403, 403, 428], "ζ = 1/4*": [42, 48, 51, 70, 73, 90, 98, 136, 140, 146, 146, 153, 153, 157, 159, 164, 164, 167, 167, 170, 171, 175, 176, 178, 180, 187, 190, 192, 196, 196, 201, 206, 208, 210, 210, 211, 226, 237, 241, 241, 244, 245, 256, 260, 262, 267, 269, 275, 279, 283, 307, 315, 324, 324, 335, 341, 348, 348, 356, 357, 357, 368, 368, 374, 375, 376, 379, 386, 392, 394, 397, 398, 402, 403, 408, 411, 413, 429], "ζ = 1/2": [55, 63, 77, 81, 90, 117, 125, 133, 138, 142, 144, 145, 148, 151, 157, 158, 162, 166, 166, 167, 167, 170, 174, 183, 186, 187, 190, 192, 193, 197, 197, 207, 211, 212, 218, 224, 236, 239, 243, 245, 247, 249, 252, 255, 259, 259, 265, 278, 281, 284, 288, 293, 309, 312, 332, 339, 342, 347, 356, 356, 359, 366, 370, 373, 376, 377, 380, 389, 394, 397, 398, 400, 401, 407, 415, 417, 420, 431]}, "(ζ, ζ, ζ)": {"ζ = 0": [0, 0, 0, 33, 66, 66, 66, 146, 146, 146, 156, 156, 156, 159, 164, 164, 164, 168, 168, 168, 175, 175, 175, 175, 175, 192, 192, 193, 193, 193, 205, 205, 205, 206, 206, 206, 224, 239, 239, 239, 255, 255, 259, 259, 259, 265, 265, 265, 268, 288, 335, 335, 335, 337, 337, 337, 348, 348, 364, 364, 364, 370, 370, 370, 378, 378, 378, 380, 380, 389, 389, 389, 403, 403, 403, 403, 403, 428], "ζ = 1/2*": [82, 82, 82, 93, 93, 93, 131, 131, 136, 136, 136, 136, 136, 136, 164, 164, 164, 168, 168, 168, 170, 170, 179, 184, 184, 184, 192, 192, 192, 201, 205, 205, 209, 209, 209, 240, 240, 240, 246, 246, 246, 253, 254, 254, 254, 271, 271, 271, 271, 271, 285, 319, 319, 319, 324, 324, 324, 347, 352, 352, 352, 367, 367, 367, 380, 380, 398, 398, 398, 400, 400, 400, 403, 403, 413, 413, 413, 430], "ζ = 1": [74, 74, 74, 112, 112, 119, 119, 119, 144, 144, 144, 151, 151, 151, 162, 162, 162, 175, 175, 175, 176, 176, 176, 183, 183, 185, 185, 185, 191, 191, 191, 199, 213, 221, 221, 221, 228, 228, 245, 245, 245, 255, 255, 255, 267, 267, 267, 275, 275, 276, 292, 292, 292, 304, 304, 317, 317, 317, 356, 356, 356, 361, 361, 361, 394, 394, 394, 394, 394, 404, 404, 404, 405, 418, 423, 423, 423, 433]}}, "density_of_states": {"bin_width_cm-1": 25, "percent_of_modes": [0, 0, 3, 3, 2, 7, 13, 10, 7, 8, 8, 5, 4, 5, 8, 9, 7, 1]}, "mean_frequency_cm-1": 251, "mean_frequency_by_element_cm-1": {"Fe": 194, "Al": 288}, "debye_temperature_of_the_mean_frequency_K": 482, "widest_gap_cm-1": 0, "zero_point_energy_meV_per_atom": 46.8, "vibrational_free_energy_meV_per_atom": {"50 K": 47, "100 K": 45, "200 K": 33, "298 K": 13, "600 K": -91, "1000 K": -287}, "vibrational_entropy_J_per_K_mol_atoms": {"50 K": 1.3, "100 K": 5.8, "200 K": 16.2, "298 K": 24.3, "600 K": 40.5, "1000 K": 53.0}, "isochoric_heat_capacity_J_per_K_mol_atoms": {"50 K": 3.3, "100 K": 10.5, "200 K": 18.8, "298 K": 21.8, "600 K": 24.1, "1000 K": 24.6}, "isochoric_specific_heat_at_298_K_J_per_g_K": 0.572, "mean_on_site_force_constant_N_per_m": {"Fe": 135, "Al": 150}, "rms_displacement_along_one_axis_at_298_K_Å": {"Fe": 0.074, "Al": 0.097}, "rms_displacement_along_one_axis_at_0_K_Å": {"Fe": 0.042, "Al": 0.054}}, "ground_state": {"method": "r²SCAN", "program": "dft", "energy_above_hull_meV_per_atom": 44, "magnetic_order": "antiferromagnetic"}, "notes_on_the_results": {"notes": ["The zone's boundary is listed only where a wave doubles the cell. The softest mode there has 98% of its kinetic energy on Al, and moves the atoms mostly across the wavevector. Al moves furthest.", "The spectrum has no gap wider than 6 cm⁻¹.", "The forces are those of its calculated antiferromagnetic order at 0 K."]}, "run_times": {"this_property": ["r²SCAN single point, 16 runs (52 atoms, 128 k-points, spin-polarised): 49 s to 6.0 min each on 16 vCPUs (AMD EPYC), summing to 57 min.", "r²SCAN single point, 23 runs (104 atoms, 64 k-points, spin-polarised): 3.0 to 5.2 min each on 32 vCPUs (AMD EPYC), summing to 81 min.", "phonopy, phonon spectrum and thermal properties from given force constants (26 atoms): 3 s on 4 vCPUs (AMD EPYC).", "phonopy, phonon density of states from given force constants (26 atoms): 2 s on 4 vCPUs (AMD EPYC).", "phonopy, phonon dispersion from given force constants (26 atoms): 2 s on 4 vCPUs (AMD EPYC).", "Together these used 59 vCPU-hours."]}}